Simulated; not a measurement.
{"material": "amorphous Al₀.₉Hf₀.₁O₁.₅₅ on InGaAs₂", "family": "amorphous insulators on silicon, germanium and other cubic channels", "design": {"channel": "InGaAs2", "host": "Al", "guest": "Hf", "share": 0.1, "nitrogen": 0}, "what": "one periodic stack of amorphous Al₀.₉Hf₀.₁O₁.₅₅ and InGaAs₂(001), with two interfaces", "formula": "Al58Ga24Hf6In24As40O111", "method": "A stack is periodic, with two abrupt interfaces on InGaAs₂(001), and has no native oxide, interlayer, hydrogen or fixed charge. Both of the channel's faces end in Ga and In. The insulator has just enough extra anions to take the electrons of the faces' cut bonds. The channel is an unstrained, ordered cell of eight atoms, and not a random alloy. The insulator was melted and quenched between the faces by the learned potential PET-MAD, with every mass set to 25 u, under restraints that keep the channel whole, its back bonds free of anions, the anions apart and the film unpolarised. Then r²SCAN relaxed it for up to about eight steps at one k-point, with the channel's inner planes held, and lined up the two sides by the potentials at their atoms. The insulator's edges are medians over 6 cells of the glass alone, which PET-MAD quenched and r²SCAN relaxed. They are from PBE0 with 1/ε∞ of exact exchange, in one snapshot of PET-MAD's zero-point and 300 K vibrations. The channel's edges are HSE06's at r²SCAN's lattice, with the valence edge raised as spin–orbit coupling raises r²SCAN's. The code is our DFT code, but for the channel's lattice and spin–orbit shift and the glass's ε∞, which are VASP's.", "check_against_measurements": {"summary": "This method failed its check, against internal photoemission from one group on 12 channels and photoemission from seven groups on silicon. Between channels, a change in the insulator's conduction edge over the channel's valence edge was 0.68 eV off (root mean square), where 0.5 was allowed and predicting no change gives 0.70. A change of insulator was 0.69 eV off for electrons, against 0.64, and 0.87 for holes, against 0.92. Without silica, both were about twice as far off as predicting no change. Against internal photoemission, the conduction edges of insulators other than silica lay 0.5 eV too low on silicon, on average, and 0.5 eV too high on germanium. Barriers for holes were 0.7 eV too high on average, and Al₂O₃'s and HfO₂'s on silicon 0.9 to 2.3 eV too high. Nine of the alloy channels weren't compared, SiGe among them. The channel's gap, which the barrier for electrons subtracts, is unchecked, as are the density, the permittivity and the bonds.", "properties": {}}, "caveats": ["The potential feels no long-range field, and it sets where the ions near the interface end up, and so the interface's dipole. Melting eight pairs again in r²SCAN moved their mean barriers by up to 0.7 eV, and the standard errors leave that out.", "A stack has a gap if r²SCAN gives it over 0.3 eV at its one k-point. The others are averaged in, and the mean is unsound if they are the majority.", "By our own rule, a cell is partly crystallised if its cations' strongest Bragg peak is over half a perfect crystal's. Glassy ones have 0.15 to 0.4 of it, and some lie between.", "The hybrid's gaps of these glasses can miss those of real films by about 2 eV either way. Silica's is 9.9 eV against a measured 8.9 (Afanas'ev and Stesmans, 2000)."], "against_photoemission": "This very pair wasn't compared. In the check's Al₂O₃ on InGaAs₂, the insulator's conduction edge over the channel's valence edge is 0.27 eV below one group's measured value, and the barrier for holes is 1.33 eV above what follows from that group's gap of the insulator. This design may miss by another amount.", "this_stack": {"electron_barrier_ev": 3.448, "hole_barrier_ev": 3.138, "r2scan_gap_at_one_k_point_ev": 1.511}, "mean_of_all_stacks": {"electron_barrier_ev": 2.952, "hole_barrier_ev": 3.634, "percent_with_a_gap": 100.0}, "partly_crystallised": false, "strongest_bragg_peak_of_the_cations": 0.234, "mean_atom_of_the_channel_faces": {"bonds_to_insulator_anions": 2.125, "bonds_to_insulator_cations": 0.5, "bonds_along_the_face": 0.0, "share_with_under_four_bonds": 0.0}, "largest_force_left_ev_angstrom": 0.065, "quench_ps": 13.8, "structure_from_learned_potential": {"lattice_angstrom": [[11.782, 0.0, 0.0], [0.0, 11.782, 0.0], [0.0, 0.0, 31.678]], "sites_fractional": [["Ga", 0.0255, 0.9971, 0.4552], ["In", 0.2787, 0.2859, 0.449], ["Ga", 0.0063, 0.5134, 0.4686], ["In", 0.2642, 0.7393, 0.4636], ["Ga", 0.4616, 0.9766, 0.4678], ["In", 0.7933, 0.2851, 0.4733], ["Ga", 0.5142, 0.4826, 0.4652], ["In", 0.7976, 0.7863, 0.4737], ["As", 0.1096, 0.389, 0.4164], ["As", 0.3932, 0.1239, 0.4162], ["As", 0.1311, 0.8621, 0.4133], ["As", 0.4046, 0.6212, 0.419], ["As", 0.6306, 0.3615, 0.4198], ["As", 0.8974, 0.1355, 0.422], ["As", 0.6187, 0.8752, 0.4274], ["As", 0.8852, 0.6329, 0.422], ["Ga", 0.0029, 0.2543, 0.3711], ["In", 0.2544, 0.0032, 0.3703], ["Ga", 1.0, 0.7483, 0.3714], ["In", 0.2567, 0.5096, 0.3718], ["Ga", 0.5093, 0.2492, 0.371], ["In", 0.7492, 0.0047, 0.376], ["Ga", 0.5086, 0.7548, 0.3735], ["In", 0.7515, 0.5032, 0.3739], ["As", 0.1151, 0.125, 0.3254], ["As", 0.385, 0.375, 0.3254], ["As", 0.1151, 0.625, 0.3254], ["As", 0.385, 0.875, 0.3254], ["As", 0.6151, 0.125, 0.3254], ["As", 0.885, 0.375, 0.3254], ["As", 0.6151, 0.625, 0.3254], ["As", 0.885, 0.875, 0.3254], ["Ga", 0.0, 0.0, 0.2789], ["In", 0.25, 0.25, 0.2789], ["Ga", 0.0, 0.5, 0.2789], ["In", 0.25, 0.75, 0.2789], ["Ga", 0.5, 0.0, 0.2789], ["In", 0.75, 0.25, 0.2789], ["Ga", 0.5, 0.5, 0.2789], ["In", 0.75, 0.75, 0.2789], ["As", 0.1151, 0.375, 0.2324], ["As", 0.385, 0.125, 0.2324], ["As", 0.1151, 0.875, 0.2324], ["As", 0.385, 0.625, 0.2324], ["As", 0.6151, 0.375, 0.2324], ["As", 0.885, 0.125, 0.2324], ["As", 0.6151, 0.875, 0.2324], ["As", 0.885, 0.625, 0.2324], ["Ga", 0.0, 0.25, 0.186], ["In", 0.25, 0.0, 0.186], ["Ga", 0.0, 0.75, 0.186], ["In", 0.25, 0.5, 0.186], ["Ga", 0.5, 0.25, 0.186], ["In", 0.75, 0.0, 0.186], ["Ga", 0.5, 0.75, 0.186], ["In", 0.75, 0.5, 0.186], ["As", 0.1151, 0.125, 0.1395], ["As", 0.385, 0.375, 0.1395], ["As", 0.1151, 0.625, 0.1395], ["As", 0.385, 0.875, 0.1395], ["As", 0.6151, 0.125, 0.1395], ["As", 0.885, 0.375, 0.1395], ["As", 0.6151, 0.625, 0.1395], ["As", 0.885, 0.875, 0.1395], ["Ga", 0.0003, 0.0023, 0.0916], ["In", 0.2447, 0.254, 0.0935], ["Ga", 0.0082, 0.4941, 0.0948], ["In", 0.2481, 0.7545, 0.09], ["Ga", 0.5033, 0.9951, 0.0949], ["In", 0.748, 0.2557, 0.0926], ["Ga", 0.4975, 0.5058, 0.0932], ["In", 0.742, 0.7582, 0.0928], ["As", 0.1318, 0.3882, 0.0435], ["As", 0.3838, 0.1207, 0.0525], ["As", 0.1171, 0.8891, 0.0417], ["As", 0.3928, 0.6306, 0.0445], ["As", 0.6195, 0.3923, 0.0455], ["As", 0.8932, 0.1413, 0.0463], ["As", 0.6219, 0.894, 0.0431], ["As", 0.892, 0.6278, 0.0553], ["Ga", 0.9911, 0.2851, 0.002], ["In", 0.269, 0.0096, 0.9951], ["Ga", 0.0276, 0.7219, 0.0086], ["In", 0.2602, 0.5226, 0.9917], ["Ga", 0.5154, 0.2373, 0.0139], ["In", 0.7554, 0.0391, 0.9964], ["Ga", 0.4836, 0.7871, 0.0012], ["In", 0.7778, 0.5083, 0.0026], ["O", 0.7645, 0.202, 0.715], ["O", 0.3834, 0.6789, 0.6203], ["Al", 0.0704, 0.6283, 0.7566], ["O", 0.8734, 0.2689, 0.5768], ["Al", 0.0038, 0.257, 0.6116], ["O", 0.3098, 0.6275, 0.9328], ["O", 0.3533, 0.8529, 0.8828], ["Al", 0.0355, 0.0086, 0.8492], ["Al", 0.8593, 0.739, 0.769], ["Al", 0.2363, 0.1859, 0.6259], ["O", 0.1446, 0.3024, 0.6437], ["O", 0.7727, 0.7633, 0.8145], ["O", 0.935, 0.0572, 0.7054], ["Al", 0.8923, 0.714, 0.6748], ["O", 0.3292, 0.901, 0.4863], ["O", 0.0333, 0.4031, 0.5849], ["Al", 0.7598, 0.5745, 0.6264], ["Al", 0.2192, 0.0822, 0.7227], ["O", 0.7861, 0.8248, 0.9072], ["Al", 0.9503, 0.3712, 0.9234], ["O", 0.5195, 0.5322, 0.9014], ["Al", 0.8115, 0.7663, 0.957], ["O", 0.664, 0.2449, 0.7795], ["O", 0.7045, 0.8883, 0.676], ["O", 0.9454, 0.7052, 0.958], ["O", 0.1377, 0.6604, 0.5899], ["Al", 0.1706, 0.4114, 0.6802], ["Al", 0.3687, 0.5168, 0.9054], ["O", 0.9936, 0.3734, 0.7984], ["Al", 0.492, 0.6446, 0.6581], ["Al", 0.2678, 0.5947, 0.8116], ["O", 0.5539, 0.6471, 0.5654], ["O", 0.8906, 0.3914, 0.9764], ["Al", 0.8954, 0.4109, 0.5599], ["Al", 0.5432, 0.1467, 0.9365], ["Hf", 0.1341, 0.3479, 0.7669], ["O", 0.4762, 0.2977, 0.5427], ["Al", 0.8154, 0.727, 0.8667], ["O", 0.5007, 0.9748, 0.6324], ["O", 0.7232, 0.9447, 0.5893], ["Al", 0.8006, 0.8153, 0.5818], ["O", 0.1638, 0.528, 0.7808], ["O", 0.0332, 0.2507, 0.9439], ["O", 0.2668, 0.4116, 0.7221], ["Al", 0.4623, 0.7421, 0.7605], ["O", 0.7995, 0.718, 0.6249], ["O", 0.3792, 0.4125, 0.4819], ["O", 0.6914, 0.6382, 0.8786], ["Al", 0.3322, 0.7769, 0.9328], ["O", 0.6064, 0.2211, 0.8949], ["O", 0.2678, 0.2823, 0.805], ["O", 0.2097, 0.5047, 0.6394], ["O", 0.9623, 0.1139, 0.6313], ["Al", 0.4064, 0.013, 0.7749], ["O", 0.8875, 0.9604, 0.8589], ["O", 0.3051, 0.4108, 0.9391], ["O", 0.2305, 0.14, 0.9483], ["Al", 0.655, 0.7972, 0.7123], ["Al", 0.4282, 0.7166, 0.568], ["O", 0.1397, 0.9051, 0.8315], ["Al", 0.1901, 0.608, 0.5413], ["O", 0.9718, 0.8402, 0.6498], ["Hf", 0.0684, 0.6464, 0.9154], ["Al", 0.1543, 0.7755, 0.7041], ["O", 0.7112, 0.6507, 0.9652], ["O", 0.04, 0.4826, 0.9115], ["O", 0.6054, 0.4006, 0.7178], ["O", 0.1083, 0.0362, 0.5045], ["O", 0.9485, 0.8229, 0.5696], ["O", 0.3058, 0.7028, 0.5315], ["O", 0.1887, 0.0797, 0.6639], ["O", 0.2072, 0.6795, 0.8493], ["O", 0.5932, 0.832, 0.7621], ["O", 0.5489, 0.6668, 0.8098], ["Al", 0.7154, 0.3291, 0.7381], ["O", 0.4831, 0.023, 0.9214], ["Al", 0.3632, 0.352, 0.8387], ["Al", 0.6546, 0.9955, 0.6446], ["Al", 0.4608, 0.9562, 0.8739], ["O", 0.3829, 0.1713, 0.6419], ["O", 0.1505, 0.9338, 0.7228], ["Al", 0.1008, 0.1327, 0.9192], ["Al", 0.8251, 0.0455, 0.8204], ["O", 0.7875, 0.7208, 0.7197], ["O", 0.2554, 0.6585, 0.6953], ["Al", 0.1923, 0.1273, 0.5377], ["O", 0.2501, 0.0485, 0.7838], ["Al", 0.6027, 0.6473, 0.9245], ["O", 0.7477, 0.4816, 0.8156], ["Al", 0.0724, 0.7941, 0.6022], ["Al", 0.6267, 0.8005, 0.8146], ["O", 0.6218, 0.1497, 0.9845], ["O", 0.7364, 0.138, 0.8452], ["O", 0.1116, 0.6093, 0.4943], ["Al", 0.8708, 0.9598, 0.9163], ["Al", 0.2868, 0.9023, 0.5415], ["Al", 0.2121, 0.8172, 0.8669], ["O", 0.308, 0.3074, 0.5908], ["Al", 0.5614, 0.1807, 0.5315], ["Hf", 0.0409, 0.9935, 0.6636], ["O", 0.9541, 0.688, 0.8733], ["O", 0.1756, 0.802, 0.6471], ["O", 0.311, 0.0473, 0.5602], ["O", 0.5484, 0.1361, 0.5846], ["Al", 0.3185, 0.261, 0.9331], ["O", 0.4345, 0.5233, 0.6825], ["O", 0.5022, 0.7435, 0.9444], ["O", 0.2465, 0.2463, 0.5115], ["Al", 0.7576, 0.1994, 0.8962], ["Al", 0.8527, 0.1675, 0.6723], ["O", 0.1389, 0.1232, 0.8634], ["Al", 0.8811, 0.4666, 0.7896], ["O", 0.3651, 0.8618, 0.7755], ["O", 0.053, 0.4405, 0.7124], ["O", 0.8502, 0.9033, 0.9742], ["Al", 0.2023, 0.8912, 0.778], ["O", 0.7701, 0.018, 0.7693], ["Al", 0.3377, 0.3551, 0.5339], ["Al", 0.4604, 0.2599, 0.6027], ["Al", 0.1846, 0.4074, 0.597], ["Al", 0.9149, 0.4288, 0.6915], ["Hf", 0.577, 0.1908, 0.8275], ["Al", 0.6747, 0.6012, 0.5403], ["O", 0.1737, 0.7966, 0.9197], ["O", 0.5114, 0.359, 0.8296], ["O", 0.9345, 0.6095, 0.78], ["O", 0.1448, 0.8831, 0.5615], ["O", 0.8708, 0.5503, 0.6632], ["O", 0.8432, 0.3149, 0.8939], ["Al", 0.6633, 0.1077, 0.7422], ["Al", 0.2662, 0.144, 0.8332], ["O", 0.9062, 0.4175, 0.5026], ["O", 0.7547, 0.7328, 0.5349], ["O", 0.3477, 0.8557, 0.9807], ["O", 0.1422, 0.2058, 0.7349], ["Al", 0.4532, 0.0691, 0.6738], ["O", 0.5163, 0.7291, 0.7036], ["O", 0.4067, 0.0689, 0.8368], ["O", 0.3687, 0.0516, 0.7195], ["O", 0.334, 0.2499, 0.8782], ["O", 0.0196, 0.01, 0.9132], ["O", 0.3339, 0.4948, 0.8501], ["O", 0.7801, 0.5135, 0.5743], ["O", 0.4206, 0.8648, 0.5647], ["O", 0.5427, 0.078, 0.7783], ["O", 0.7475, 0.1164, 0.6366], ["Hf", 0.791, 0.1133, 0.5743], ["O", 0.5896, 0.0752, 0.6946], ["Al", 0.331, 0.5465, 0.7209], ["O", 0.4437, 0.2413, 0.9607], ["O", 0.2451, 0.4728, 0.5508], ["O", 0.7074, 0.1942, 0.5219], ["Al", 0.2376, 0.6565, 0.6375], ["O", 0.7903, 0.0839, 0.9296], ["O", 0.5465, 0.3502, 0.6285], ["Al", 0.0081, 0.9324, 0.5358], ["O", 0.9157, 0.0427, 0.5485], ["O", 0.5118, 0.0457, 0.5158], ["O", 0.9418, 0.8888, 0.4861], ["O", 0.5775, 0.8988, 0.8491], ["Al", 0.5548, 0.4372, 0.6703], ["O", 0.8346, 0.4187, 0.7387], ["O", 0.9449, 0.8541, 0.7615], ["O", 0.0259, 0.6867, 0.7055], ["O", 0.1274, 0.174, 0.584], ["Hf", 0.6039, 0.5252, 0.8387], ["Al", 0.4634, 0.0074, 0.5773], ["O", 0.1631, 0.7494, 0.7628], ["O", 0.6221, 0.5682, 0.6481], ["O", 0.9134, 0.3057, 0.66], ["O", 0.9688, 0.0669, 0.8005], ["O", 0.6361, 0.5315, 0.4947], ["O", 0.3704, 0.6174, 0.7687], ["Al", 0.9173, 0.9942, 0.7543], ["O", 0.125, 0.6264, 0.9816]]}, "structure_after_r2scan": {"lattice_angstrom": [[11.782, 0.0, 0.0], [0.0, 11.782, 0.0], [0.0, 0.0, 31.678]], "sites_fractional": [["Ga", 0.0137, 0.9948, 0.4547], ["In", 0.2686, 0.2816, 0.4489], ["Ga", 0.9923, 0.5088, 0.4683], ["In", 0.2549, 0.7381, 0.4632], ["Ga", 0.4502, 0.9749, 0.4685], ["In", 0.7796, 0.2821, 0.4747], ["Ga", 0.5015, 0.4792, 0.4646], ["In", 0.787, 0.7824, 0.4735], ["As", 0.1013, 0.3862, 0.4164], ["As", 0.3872, 0.1224, 0.4161], ["As", 0.1221, 0.8599, 0.4134], ["As", 0.3977, 0.6219, 0.419], ["As", 0.6213, 0.3575, 0.4197], ["As", 0.889, 0.1366, 0.4221], ["As", 0.6102, 0.873, 0.4277], ["As", 0.8768, 0.6312, 0.4212], ["Ga", 0.9992, 0.2511, 0.371], ["In", 0.2497, 0.9986, 0.3707], ["Ga", 0.995, 0.7442, 0.3711], ["In", 0.2519, 0.5062, 0.3726], ["Ga", 0.5044, 0.246, 0.3707], ["In", 0.7453, 0.0018, 0.3769], ["Ga", 0.5053, 0.7529, 0.3734], ["In", 0.7461, 0.4986, 0.3744], ["As", 0.1151, 0.125, 0.3254], ["As", 0.385, 0.375, 0.3254], ["As", 0.1151, 0.625, 0.3254], ["As", 0.385, 0.875, 0.3254], ["As", 0.6151, 0.125, 0.3254], ["As", 0.885, 0.375, 0.3254], ["As", 0.6151, 0.625, 0.3254], ["As", 0.885, 0.875, 0.3254], ["Ga", 0.0, 0.0, 0.2789], ["In", 0.25, 0.25, 0.2789], ["Ga", 0.0, 0.5, 0.2789], ["In", 0.25, 0.75, 0.2789], ["Ga", 0.5, 0.0, 0.2789], ["In", 0.75, 0.25, 0.2789], ["Ga", 0.5, 0.5, 0.2789], ["In", 0.75, 0.75, 0.2789], ["As", 0.1151, 0.375, 0.2324], ["As", 0.385, 0.125, 0.2324], ["As", 0.1151, 0.875, 0.2324], ["As", 0.385, 0.625, 0.2324], ["As", 0.6151, 0.375, 0.2324], ["As", 0.885, 0.125, 0.2324], ["As", 0.6151, 0.875, 0.2324], ["As", 0.885, 0.625, 0.2324], ["Ga", 0.0, 0.25, 0.186], ["In", 0.25, 0.0, 0.186], ["Ga", 0.0, 0.75, 0.186], ["In", 0.25, 0.5, 0.186], ["Ga", 0.5, 0.25, 0.186], ["In", 0.75, 0.0, 0.186], ["Ga", 0.5, 0.75, 0.186], ["In", 0.75, 0.5, 0.186], ["As", 0.1151, 0.125, 0.1395], ["As", 0.385, 0.375, 0.1395], ["As", 0.1151, 0.625, 0.1395], ["As", 0.385, 0.875, 0.1395], ["As", 0.6151, 0.125, 0.1395], ["As", 0.885, 0.375, 0.1395], ["As", 0.6151, 0.625, 0.1395], ["As", 0.885, 0.875, 0.1395], ["Ga", 0.0002, 0.9998, 0.0912], ["In", 0.2441, 0.254, 0.0933], ["Ga", 0.006, 0.4945, 0.0941], ["In", 0.2473, 0.7539, 0.0895], ["Ga", 0.5017, 0.9949, 0.0942], ["In", 0.7477, 0.2542, 0.0922], ["Ga", 0.497, 0.5046, 0.0928], ["In", 0.7407, 0.7588, 0.0924], ["As", 0.1246, 0.3825, 0.043], ["As", 0.3758, 0.1145, 0.052], ["As", 0.1117, 0.8827, 0.0403], ["As", 0.387, 0.6242, 0.0438], ["As", 0.6136, 0.3854, 0.0446], ["As", 0.8871, 0.133, 0.0455], ["As", 0.6142, 0.8877, 0.042], ["As", 0.8862, 0.625, 0.0544], ["Ga", 0.9829, 0.277, 0.0019], ["In", 0.2639, 0.0022, 0.9934], ["Ga", 0.02, 0.7153, 0.0056], ["In", 0.2504, 0.5152, 0.991], ["Ga", 0.5061, 0.2306, 0.0129], ["In", 0.7457, 0.0324, 0.9953], ["Ga", 0.4751, 0.7784, 0.9996], ["In", 0.7702, 0.5028, 0.0026], ["O", 0.7441, 0.1985, 0.7139], ["O", 0.3644, 0.6757, 0.6198], ["Al", 0.0502, 0.6187, 0.7546], ["O", 0.8563, 0.267, 0.5761], ["Al", 0.9862, 0.2545, 0.6112], ["O", 0.3005, 0.6184, 0.9325], ["O", 0.337, 0.8395, 0.8812], ["Al", 0.0176, 0.0006, 0.8482], ["Al", 0.8392, 0.732, 0.7674], ["Al", 0.2172, 0.1821, 0.6258], ["O", 0.1264, 0.299, 0.6434], ["O", 0.7548, 0.7553, 0.8136], ["O", 0.9155, 0.0539, 0.7041], ["Al", 0.8712, 0.7094, 0.6738], ["O", 0.3168, 0.8994, 0.4859], ["O", 0.0163, 0.4005, 0.5846], ["Al", 0.7383, 0.571, 0.6258], ["Al", 0.1984, 0.0759, 0.7221], ["O", 0.7745, 0.8135, 0.9051], ["Al", 0.9355, 0.3617, 0.9239], ["O", 0.5057, 0.5214, 0.9005], ["Al", 0.8007, 0.7563, 0.955], ["O", 0.6423, 0.2402, 0.7778], ["O", 0.6823, 0.8833, 0.6754], ["O", 0.9349, 0.6962, 0.9559], ["O", 0.1202, 0.6559, 0.589], ["Al", 0.152, 0.4084, 0.6799], ["Al", 0.3552, 0.5067, 0.9048], ["O", 0.9732, 0.3654, 0.7973], ["Al", 0.4706, 0.6422, 0.6585], ["Al", 0.2459, 0.5865, 0.8124], ["O", 0.5365, 0.6465, 0.5632], ["O", 0.8847, 0.3861, 0.9778], ["Al", 0.8787, 0.4093, 0.5599], ["Al", 0.5242, 0.1337, 0.9361], ["Hf", 0.1149, 0.3412, 0.7665], ["O", 0.4604, 0.296, 0.543], ["Al", 0.8, 0.7141, 0.8648], ["O", 0.4816, 0.9711, 0.6319], ["O", 0.7063, 0.9413, 0.5887], ["Al", 0.7831, 0.812, 0.5813], ["O", 0.1431, 0.5215, 0.781], ["O", 0.0168, 0.2388, 0.9436], ["O", 0.2471, 0.4081, 0.722], ["Al", 0.4425, 0.7371, 0.7612], ["O", 0.7799, 0.7139, 0.6238], ["O", 0.3661, 0.4097, 0.4814], ["O", 0.6764, 0.6271, 0.8771], ["Al", 0.3182, 0.7673, 0.9321], ["O", 0.5871, 0.2068, 0.8944], ["O", 0.2476, 0.2749, 0.8046], ["O", 0.1922, 0.5005, 0.6389], ["O", 0.9411, 0.1095, 0.6291], ["Al", 0.3855, 0.0065, 0.7746], ["O", 0.8687, 0.9573, 0.8574], ["O", 0.2922, 0.4013, 0.9385], ["O", 0.2153, 0.1306, 0.9474], ["Al", 0.634, 0.7928, 0.7122], ["Al", 0.4101, 0.714, 0.5675], ["O", 0.1216, 0.8955, 0.8313], ["Al", 0.1736, 0.6041, 0.5406], ["O", 0.9514, 0.8361, 0.6492], ["Hf", 0.0557, 0.6333, 0.9122], ["Al", 0.131, 0.7707, 0.7033], ["O", 0.7015, 0.6398, 0.9634], ["O", 0.0285, 0.4695, 0.9107], ["O", 0.5873, 0.4006, 0.7179], ["O", 0.0952, 0.033, 0.5041], ["O", 0.9311, 0.8207, 0.5691], ["O", 0.2896, 0.6981, 0.5305], ["O", 0.168, 0.0742, 0.6628], ["O", 0.1823, 0.6676, 0.8512], ["O", 0.574, 0.8278, 0.7623], ["O", 0.5304, 0.6617, 0.8095], ["Al", 0.6959, 0.3252, 0.7372], ["O", 0.4565, 0.0131, 0.9215], ["Al", 0.3441, 0.3437, 0.8381], ["Al", 0.6349, 0.9927, 0.6447], ["Al", 0.4404, 0.9472, 0.8731], ["O", 0.363, 0.1675, 0.6422], ["O", 0.1286, 0.9284, 0.722], ["Al", 0.0848, 0.1212, 0.9186], ["Al", 0.8092, 0.0443, 0.8191], ["O", 0.7655, 0.7143, 0.7186], ["O", 0.2338, 0.6542, 0.695], ["Al", 0.1758, 0.1263, 0.5374], ["O", 0.2285, 0.042, 0.7828], ["Al", 0.5904, 0.6352, 0.9235], ["O", 0.7276, 0.4725, 0.8137], ["Al", 0.0547, 0.7894, 0.6012], ["Al", 0.6095, 0.7955, 0.8145], ["O", 0.6069, 0.1379, 0.9833], ["O", 0.7236, 0.1403, 0.8435], ["O", 0.0937, 0.6051, 0.4943], ["Al", 0.8548, 0.95, 0.9147], ["Al", 0.2697, 0.9019, 0.5408], ["Al", 0.1937, 0.8079, 0.867], ["O", 0.2901, 0.3033, 0.5905], ["Al", 0.5457, 0.1786, 0.5325], ["Hf", 0.0199, 0.9894, 0.6622], ["O", 0.9374, 0.6715, 0.8714], ["O", 0.1553, 0.7971, 0.6464], ["O", 0.2937, 0.0457, 0.5598], ["O", 0.5291, 0.1344, 0.5853], ["Al", 0.3034, 0.2517, 0.9323], ["O", 0.4139, 0.5211, 0.6831], ["O", 0.4927, 0.7341, 0.9433], ["O", 0.2317, 0.2442, 0.5109], ["Al", 0.7391, 0.192, 0.8961], ["Al", 0.8338, 0.1638, 0.6718], ["O", 0.12, 0.1155, 0.8626], ["Al", 0.8618, 0.4598, 0.7884], ["O", 0.3441, 0.8553, 0.7754], ["O", 0.0342, 0.4402, 0.7119], ["O", 0.8362, 0.894, 0.9722], ["Al", 0.1816, 0.8837, 0.7773], ["O", 0.7516, 0.017, 0.7685], ["Al", 0.3224, 0.3531, 0.5338], ["Al", 0.4409, 0.2567, 0.6032], ["Al", 0.1674, 0.4038, 0.5965], ["Al", 0.8961, 0.4251, 0.6907], ["Hf", 0.5602, 0.185, 0.8265], ["Al", 0.6587, 0.5989, 0.5393], ["O", 0.1597, 0.7867, 0.9202], ["O", 0.4924, 0.3508, 0.8292], ["O", 0.9142, 0.6024, 0.7781], ["O", 0.1284, 0.8784, 0.5606], ["O", 0.8493, 0.5448, 0.6622], ["O", 0.8206, 0.3109, 0.8971], ["Al", 0.6426, 0.1043, 0.7416], ["Al", 0.2471, 0.1361, 0.8327], ["O", 0.8913, 0.4143, 0.5026], ["O", 0.7397, 0.7297, 0.5341], ["O", 0.3377, 0.8452, 0.9801], ["O", 0.1234, 0.2012, 0.7335], ["Al", 0.4327, 0.0638, 0.6736], ["O", 0.4946, 0.7256, 0.7041], ["O", 0.384, 0.057, 0.8361], ["O", 0.348, 0.0444, 0.719], ["O", 0.3167, 0.2405, 0.8773], ["O", 0.0042, 0.9983, 0.9118], ["O", 0.3158, 0.4868, 0.8498], ["O", 0.7618, 0.5109, 0.5737], ["O", 0.4019, 0.8623, 0.5645], ["O", 0.5219, 0.0724, 0.778], ["O", 0.7285, 0.1122, 0.6365], ["Hf", 0.7773, 0.1082, 0.5744], ["O", 0.5691, 0.0717, 0.6941], ["Al", 0.3099, 0.5439, 0.7213], ["O", 0.4277, 0.2308, 0.9607], ["O", 0.2292, 0.4693, 0.5504], ["O", 0.6917, 0.1891, 0.522], ["Al", 0.2182, 0.6524, 0.6371], ["O", 0.7744, 0.0744, 0.928], ["O", 0.5245, 0.3484, 0.6293], ["Al", 0.9929, 0.929, 0.5351], ["O", 0.899, 0.0392, 0.5462], ["O", 0.4973, 0.0421, 0.5171], ["O", 0.9313, 0.8843, 0.4848], ["O", 0.5604, 0.8932, 0.8494], ["Al", 0.5342, 0.4361, 0.6707], ["O", 0.8161, 0.4127, 0.7374], ["O", 0.9217, 0.8488, 0.7594], ["O", 0.0039, 0.6805, 0.704], ["O", 0.109, 0.172, 0.5834], ["Hf", 0.5855, 0.5182, 0.8373], ["Al", 0.4464, 0.0045, 0.5771], ["O", 0.1392, 0.7432, 0.762], ["O", 0.6003, 0.5665, 0.6475], ["O", 0.8968, 0.301, 0.6596], ["O", 0.953, 0.0592, 0.7989], ["O", 0.6242, 0.5268, 0.4938], ["O", 0.3484, 0.613, 0.7696], ["Al", 0.8974, 0.9891, 0.7528], ["O", 0.1136, 0.6149, 0.9797]]}, "definitions": "The barrier for holes is the channel's valence edge less the insulator's, and that for electrons is the insulator's conduction edge less the channel's. By our own rule, the glass's valence edge passes over one filled level for every 20 anions, which in oxides usually puts it 0.2 to 0.7 eV under the highest, and with nitrogen can put it further. Its conduction edge passes over up to as many empty levels that are spread over fewer than ten atoms.", "run_times": ["r²SCAN and HSE06 on the channel's crystal in our DFT code (8 atoms): 279 s on 16 vCPUs (AMD EPYC).", "melt, quench and vibrations of the glass with PET-MAD, 6 runs (120 atoms): 1,011 to 3,952 s each on 4 vCPUs (AMD EPYC, Intel Xeon).", "r²SCAN relaxation of the glass in our DFT code, 6 runs (120 atoms): 106 to 282 s each on 16 vCPUs (AMD EPYC, Intel Xeon).", "levels of the glass in our DFT code, once with HSE06 and twice with dielectric-dependent PBE0, 6 runs (120 atoms): 231 to 403 s each on 16 vCPUs (AMD EPYC, Intel Xeon).", "melt and quench of the insulator on the channel with PET-MAD, 10 runs (263 atoms): 598 to 1,430 s each on 16 vCPUs (AMD EPYC, Intel Xeon).", "r²SCAN relaxation of the stack in our DFT code, 10 runs (263 atoms): 203 to 567 s each on 16 vCPUs (AMD EPYC, Intel Xeon)."]}